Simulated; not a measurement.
{"formula": "ZrNi4Zn8", "space_group": "I4/mmm", "property": "optical response and colour of a metal", "method": {"name": "r²SCAN", "program": "dft", "known_error": "In our tests on 21 metals, its reflectance near 633 nm missed the measured one by 4 percentage points in the median, but by 19 to 28 in copper, TiN and AuAl₂, and in an earlier test by 38 in VN."}, "notes": ["The spectrum is that of independent particles, without local fields or spin–orbit coupling. The free electrons' damping isn't calculated, but taken as 0.1 eV. The transitions between bands are smeared by 0.1 eV, and their lifetimes, which would smooth peaks and dips, are left out.", "A reflectance is a flat surface's at normal incidence, and the colour is that of its mirror reflection in daylight. They and ε are means over polarisations. The film is free-standing and has that mean ε, and the sunlight is AM1.5G. The sphere is far smaller than the wavelength, and a value for a range is a mean over photon energy.", "The lowest plasmon is taken as the first energy at which ε₁ rises through zero with an ε₂ under 2, or under 5 if that zero is sharp. The strongest peak of energy loss can lie far higher. Over 8 eV ε₁ often grazes zero, so the plasmon can be many eV wide, and another zero could have counted. Its energy hasn't been tested against measurement."], "structure": {"cell": {"a": 8.354, "c": 4.95}, "sites": [["Zr", "2a", 0, 0, 0], ["Ni", "8f", 0.25, 0.25, 0.25], ["Zn", "8i", 0.3405, 0, 0], ["Zn", "8j", 0.2818, 0.5, 0]], "relaxed_in": "r²SCAN", "starting_structure": "a calculated one from the Alexandria database"}, "values": {"unscreened_plasma_energy_of_free_electrons_eV": 3.94, "least_unscreened_plasma_energy_over_polarisations_eV": 3.5, "polarisation_of_plasmon_and_onset": "across c", "lowest_plasmon_eV": 13.71, "interband_onset_eV": null, "reflectance_percent": {"450 nm": 54, "550 nm": 56, "633 nm": 57, "650 nm": 56}, "permittivity_at_633_nm": {"ε1": -3.5, "ε2": 19}, "interband_ε2": {"0.5 eV": 126, "0.75 eV": 71, "1 eV": 39, "1.25 eV": 25, "1.5 eV": 18, "2 eV": 18, "3 eV": 13, "5 eV": 7.3}, "plasmonic_quality_−ε1/ε2_at_633_nm": 0.19, "colour_CIELAB": {"L*": 79, "a*": 2, "b*": 2, "C*": 2}, "sunlight_absorbed_by_an_opaque_piece_percent": 36, "daylight_through_a_10_nm_film_percent": 26, "width_of_hyperbolic_range_eV": 0.0, "absorption_of_a_small_sphere_in_water_um2_per_um3": {"400 to 700 nm": 17, "700 to 1350 nm": 5.1}, "mean_interband_ε2_from_800_to_2500_nm": 48}, "ground_state": {"method": "r²SCAN", "program": "dft", "energy_above_hull_meV_per_atom": 10, "magnetic_order": "none"}, "notes_on_the_results": {"notes": ["The free electrons' plasma energy is 3.94 eV (4.1 across c and 3.5 along c). The plasmon is given for light polarised across c, where the crystal conducts best. With the transitions between bands, the lowest plasmon lies at 13.71 eV, where that polarisation's ε₁ rises through zero and ε₂, with the free electrons' part, is 0.99.", "For light polarised across c, the ε₂ of the transitions between bands is already over 1 at 0.3 eV, the lowest energy that is looked at, so no onset is given. A clear window, in which it stays under 1 just above the plasmon, is looked for only where the plasmon lies under 5 eV.", "At 633 nm, by axis, ε is −6.9 + 19i across c and 3.2 + 18i along c. Depending on the polarisation, it reflects 61% across c and 49% along c, a contrast of 11 points by the unrounded values.", "The absorption of a small sphere of it in water has no strong, clear peak between 0.5 and 5 eV, but rises to 70 μm² per μm³ by 5 eV. The sphere's plasmon needs ε₁ near −3.5 and a small ε₂.", "From 1.71 eV to 2.63 eV, ε₁ is negative for one polarisation and positive for another, and that is the widest of several such stretches. But to count as hyperbolic it has to be larger in size than ε₂ in both, and no such range is 0.05 eV wide. Within that stretch it comes nearest at 2.28 eV, where ε is −5.9 + 14i across c and 4.3 + 19i along c."]}, "run_times": {"this_property": ["r²SCAN single point with independent-particle optics (13 atoms, 360 k-points, 172 bands, k·p interpolation between the k-points): 1.9 min on 4 vCPUs (AMD EPYC)."]}}